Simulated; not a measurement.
{"formula": "LaZnCl5", "space_group": "C2/c", "property": "effective masses", "method": {"name": "r²SCAN+rVV10 without spin–orbit coupling or phonons, as the bare bands' conductivity masses, averaged over each edge's carriers at 300 K", "program": "The DFT code and BoltzTraP2 26.3.1"}, "notes": ["A carrier's mass is the harmonic mean over directions.", "The distance to the next band is the least at one k-point, among the states within 0.1 eV of the edge.", "A density-of-states mass gives the effective density of states at 300 K, and can lie under the conductivity mass where a band isn't parabolic.", "Values are capped at 50 mₑ. A heavier mass is only rough, and the interpolation's noise can make it far too light.", "Coordinates of k are in the reciprocal axes of the conventional cell.", "The remaining notes are on the crystal's structure and ground state.", "The gap of a halide in r²SCAN+rVV10 is typically 25 to 35% too narrow, by our tests."], "caution": "Some of these results are doubtful; see the notes after them.", "structure": {"cell": {"a": 10.537, "b": 9.086, "c": 10.347, "beta": 118.62}, "sites": [["La", "4c", 0.25, 0.25, 0], ["Zn", "4e", 0, 0.1687, 0.25], ["Cl", "4e", 0, 0.6666, 0.25], ["Cl", "8f", 0.1234, 0.3201, 0.175], ["Cl", "8f", 0.155, 0.0429, 0.4536]], "relaxed_in": "r²SCAN+rVV10", "starting_structure": "a calculated one from the Alexandria database"}, "values": {"electron_mass_mₑ": "over 50", "electron_masses_by_direction_mₑ": {"at 4° from a": 38, "along b": "over 50", "at 4° from the normal to the ab plane": "over 50"}, "electron_density_of_states_mass_mₑ": 24, "effective_density_of_conduction_states_at_300_K_per_cm3": 3e+21, "conduction_bottom_at": "near k = (0.92, 0.04, −0.25)", "distance_to_the_next_conduction_band_eV": 0.0, "hole_mass_mₑ": 6.0, "hole_masses_by_direction_mₑ": {"along [10−1]": 4.3, "at 2° from [101]": 5.7, "along b": 11}, "hole_density_of_states_mass_mₑ": 8.1, "effective_density_of_valence_states_at_300_K_per_cm3": 5.8e+20, "valence_top_at": "near k = (0.32, 0.03, −0.4)", "distance_to_the_next_valence_band_eV": 0.0}, "ground_state": {"method": "r²SCAN+rVV10", "program": "dft", "energy_above_hull_meV_per_atom": 126, "magnetic_order": "none"}, "notes_on_the_results": {"notes": ["Electrons, whose edge lies at a point near k = (0.92, 0.04, −0.25): 38.1 mₑ at 4° from a, 55 along b and 70 at 4° from the normal to the ab plane, with a harmonic mean of 51. Their density-of-states mass, with all bands and valleys, is 24.3 mₑ. At the edge's own wavevector, the next band lies 0.03 eV higher. Among the states within 0.1 eV of the edge, that vertical distance falls to zero.", "HSE06 puts the conduction bottom at zone-boundary point k = (1, 0, 0), so the electrons' masses may differ from these."], "on_the_method": {"known_error": "We have no test on bands as narrow as its electrons' and holes', whose masses depend strongly on the functional, and whose real carriers often hop as small polarons."}}, "run_times": {"this_property": ["r²SCAN+rVV10 single point with band energies, 5 runs (14 atoms, 30 k-points): from 11 s (bands at 42 k-points) to 51 s (bands at 320 k-points) on 16 vCPUs (Intel Xeon), summing to 2.4 min.", "r²SCAN+rVV10 single point with band energies (14 atoms, 30 k-points, bands at 2 k-points): 40 s on 4 vCPUs (Intel Xeon).", "BoltzTraP2, band interpolation and Boltzmann transport (14 atoms, 25 bands, 445 irreducible k-points): 7 s on 4 vCPUs (AMD EPYC).", "Together these used 42 vCPU-minutes."]}}